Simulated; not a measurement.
{"formula": "Dy3CuGeS7", "space_group": "P6_3", "property": "second-order optical susceptibility", "method": {"name": "r²SCAN perturbation theory to third order, for the electrons at low frequency with the ions held", "program": "Our DFT code, with our own scripts for the figures over directions", "known_error": "In our tests on 17 crystals with gaps over 1.5 eV in r²SCAN, a main entry was typically 15% from the one measured with infrared light and at worst 3 times it, in NaNO₂, and small entries were far rougher."}, "notes": ["The response has local fields but no excitons, and keeps r²SCAN's own gap, which is about 2.2 eV on its k-mesh, though a mesh can miss the band edges.", "d is half of χ⁽²⁾, in Voigt's notation with x along a and z along c. Symmetry, and Kleinman's at low frequency, gives the entries that aren't listed, and all change sign in the inverted crystal.", "A powder's d is Kurtz and Perry's root mean square over orientations, which ignores phase matching. The largest d is a size, without its sign.", "Copper's filled 3d levels lie too high in r²SCAN, which often makes the gap far too narrow, so the electrons' response may be several times too large.", "The tests that give the known error had no compound of Dy.", "The remaining notes are on the crystal's structure and ground state.", "Dy is calculated as trivalent, with its 4f electrons held in the core, so their moment and levels are left out. Its PAW file is pslibrary's, regenerated with an added f projector that was set by agreement with VASP.", "r²SCAN puts Cu's and Ag's filled d levels too high, so such a compound's gap is typically 0.6 to 1.1 eV too narrow, and can close."], "values": {"powder_d_pm_per_V": 4.32, "largest_d_with_pump_and_harmonic_polarised_alike_pm_per_V": 5.16, "light_polarised_for_that_d": "at θ = 47° from z, at any φ", "d_pm_per_V": {"d31": -3.82, "d33": -3.1}, "refractive_indices_for_light_polarised": {"across c": 2.683, "along c": 2.643}, "miller_ratio_pm_per_V": 0.019}, "structure": {"cell": {"a": 9.822, "c": 5.837}, "sites": [["Dy", "6c", 0.1357, 0.3582, 0], ["Cu", "2a", 0, 0, 0.0665], ["Ge", "2b", "1/3", "2/3", 0.4181], ["S", "2b", "1/3", "2/3", 0.7933], ["S", "6c", 0.1013, 0.2586, 0.5451], ["S", "6c", 0.0982, 0.577, 0.2587]], "relaxed_in": "r²SCAN", "starting_structure": "a calculated one from the Materials Project"}, "ground_state": {"method": "r²SCAN", "program": "our DFT code", "energy_above_hull_meV_per_atom": 0, "magnetic_order_without_4f_moments": "none"}, "notes_on_the_results": {"notes": ["Miller's ratio is the powder's d over the cube of the mean linear susceptibility. The run bounds its own numerical error at 0.05 pm/V in an entry of d."]}, "run_times": {"this_property": ["Our DFT code, r²SCAN DFPT Raman tensors and χ⁽²⁾ with their ground state (24 atoms, 36 k-points, 288-point k-mesh for the field's response in a reduced basis): 59 min on 32 vCPUs (Intel Xeon)."]}}